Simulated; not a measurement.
{"formula": "BaSn2S5", "space_group": "Pccn", "property": "relaxed structure and ground state", "method": {"name": "PBE", "program": "dft", "in_general": "The crystal is relaxed with density functional theory in a plane-wave PAW code, using PBE, a GGA functional, with spin. DFT starts from a learned potential's guess (PET-MAD or PET-OMat) where that lies near the starting structure, and from the starting structure too where the guess goes far. A few collinear magnetic orders are tried wherever a moment survives, and the relaxation keeps the starting symmetry unless such an order lowers it. All this is at 0 K, for perfectly ordered crystals, without zero-point energy, spin–orbit coupling, a Hubbard U or long-range dispersion forces."}, "structure": {"cell": {"a": 6.746, "b": 10.85, "c": 11.658}, "sites": [["Ba", "4c", 0.25, 0.25, 0.1996], ["Sn", "8e", 0.2465, 0.5593, 0.4738], ["S", "4d", 0.25, 0.75, 0.349], ["S", "8e", 0.05, 0.526, 0.6486], ["S", "8e", 0.0727, 0.1345, 0.4364]], "relaxed_in": "PBE", "starting_structure": "a measured one from the Crystallography Open Database", "before_relaxation": {"space_group": "Pccn", "cell": {"a": 6.674, "b": 10.607, "c": 11.394}, "sites": [["Ba", "4c", 0.25, 0.25, 0.198], ["Sn", "8e", 0.2465, 0.5596, 0.4728], ["S", "4d", 0.25, 0.75, 0.3455], ["S", "8e", 0.0501, 0.5292, 0.6492], ["S", "8e", 0.0702, 0.1349, 0.4349]]}}, "values": {"volume_Å3_per_atom": 26.67, "density_g_per_cm3": 4.16, "formation_energy_eV_per_atom": -0.851, "band_gap_eV": 1.52, "least_direct_gap_eV": 1.59, "magnetic_order": "none"}, "measured": ["Measured at an unlisted temperature: a = 6.674 Å, b = 10.607 Å and c = 11.394 Å (Luo et al., Inorganic Chemistry, 2012; COD 4331672). The relaxed volume is 5.8% larger. In the measured cell, the relaxed fractional coordinates put every atom within 0.04 Å of its measured place."], "notes_on_the_results": {"notes": ["Relaxed BaSn₂S₅: space group Pccn, 32 atoms in the primitive cell, 26.67 Å³ per atom, 4.16 g/cm³", "Neighbours: Ba has 10 S at 3.26 to 3.62 Å. Sn has 5 S at 2.46 to 2.63 Å [SnS₅ trigonal bipyramid]. S1 has 2 Sn at 2.53 Å (110° apart) and 2 Ba at 3.42 Å. S2 has 2 Sn at 2.46 and 2.63 Å (91° apart) and 2 Ba at 3.34 and 3.62 Å. S3 has 2 Sn at 2.47 and 2.57 Å (95° apart) and 2 Ba at 3.26 and 3.52 Å. The shortest Sn–Sn distance is 3.62 Å.", "Formation energy: −0.851 eV per atom, from bcc Ba (space group Im-3m), grey Sn (space group Fd-3m) and orthorhombic S₈ (space group Fddd).", "Magnetism: no moments survive from a start with parallel spins.", "Band gap (PBE): 1.52 eV, indirect, from a point near k = (0, 0, 0.33) to Γ. At their nearest, the two edges' k-points lie 0.18 Å⁻¹ apart. The least direct gap is 1.59 eV, at Γ. Here k is in the reciprocal axes of the conventional cell."]}, "run_times": {"this_calculation": ["The learned potential PET-MAD, first guess at the structure, which DFT may not use (32 atoms): 12 s on 4 vCPUs (AMD EPYC).", "PBE single point (32 atoms, 12 k-points, spin-polarised): 53 s on 4 vCPUs (AMD EPYC).", "PBE single point (32 atoms, 54 k-points): 10 s on 16 vCPUs (AMD EPYC).", "PBE relaxation (32 atoms, 12 k-points, 6 steps): 16 s on 16 vCPUs (Intel Xeon).", "PBE single point with band energies, 2 runs (32 atoms, 12 k-points): 11 s (bands at 32 k-points) and 17 s (bands at 46 k-points) on 16 vCPUs (AMD EPYC).", "PBE single point with band energies (32 atoms, 12 k-points, bands at 6 k-points): 33 s on 4 vCPUs (AMD EPYC).", "Together these used 21 vCPU-minutes."]}}